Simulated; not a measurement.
{"formula": "SrAg3Ti4O12", "space_group": "Im-3", "property": "refractive index and optical absorption", "method": {"name": "r²SCAN by independent particles, moved to HSE06's gap, without excitons, local fields, phonons or spin–orbit coupling", "program": "dft", "known_error": "We have no test on magnets, and in our tests on 54 other crystals with direct gaps over 1.2 eV, it missed the refractive index measured below the gap by 3% on average."}, "notes": ["The onsets share the error of HSE06's gap. We have no test on such magnets, and in our tests on 44 magnetic insulators of 3d metals HSE06 missed the measured gap by 0.7 eV on average.", "The remaining notes are on the crystal's structure and ground state.", "r²SCAN can choose the wrong magnetic order, or give one to a crystal that really has none."], "caution": "Some of these results are doubtful; see the notes after them.", "values": {"refractive_index_at_long_wavelengths": 2.72, "electronic_permittivity": 7.42, "refractive_index_at_589_nm": 4.38, "abbe_number": null, "onset_of_direct_absorption_at_1_per_μm_eV": 2.0, "onset_above_band_gap_eV": 0.32, "onset_of_direct_absorption_at_10_per_μm_eV": 2.05, "direct_absorption_at_589_nm_per_μm": 53, "efficiency_of_an_ideal_solar_cell_0.5_μm_thick_by_direct_absorption_percent": 19.7}, "structure": {"cell": {"a": 7.615}, "sites": [["Ag", "6b", 0, 0.5, 0.5], ["Sr", "2a", 0, 0, 0], ["Ti", "8c", 0.25, 0.25, 0.25], ["O", "24g", 0, 0.1943, 0.2906]], "relaxed_in": "r²SCAN", "starting_structure": "a calculated one from the Open Quantum Materials Database"}, "ground_state": {"method": "r²SCAN", "program": "dft", "energy_above_hull_meV_per_atom": 26, "magnetic_order": "antiferromagnetic"}, "notes_on_the_results": {"notes": ["Every transition is moved up by 1.26 eV, which makes the least direct gap 1.76 eV, as in HSE06. The band gap in HSE06 is 1.68 eV, and without phonons nothing is absorbed between the two.", "The transition across r²SCAN's least direct gap is forbidden or nearly so: its Kane energy 2|p|²/m is under 0.01 eV. The first transition at that point whose mean Kane energy is 1 eV or more lies 2.94 eV higher.", "Up to 9 eV, the mean ε₂, smoothed by 0.1 eV, has 5 peaks, of which the lowest in energy and the most prominent are 9.2 at 2.1 eV, 7.3 at 3.4 eV, 7.8 at 4.6 eV and 7.3 at 5.2 eV.", "Light of 589 nm lies above the direct gap, so the index there is the real part of a complex one, which we haven't tested and which can change fast with the wavelength. The index doesn't rise from 656 nm to 486, where it is 3.39 and 2.79, so it has no Abbe number.", "Sunlight (AM1.5G) offers 23.1 mA/cm² above the band gap of 1.68 eV, of which a film 500 nm thick on a mirror, with no reflection at its front, absorbs 15.6 by direct transitions. With only the radiative loss of a perfect absorber with that gap, a film's efficiency would be 19.7%. That is as uncertain as the absorption near the edge.", "The shift exceeds the gap that it corrects, so the strength of the absorption near the edge is uncertain. Where that absorption is strong, the index is uncertain too, even at long wavelengths. In a magnet one shift for all transitions is crude, and those within an ion's own shell, which colour many such crystals, are missing.", "The remaining notes are on the crystal's structure and ground state.", "Without a U, the gap in r²SCAN of a compound with moments on an open d shell can be several times too narrow."]}, "run_times": {"this_property": ["HSE06 single point with band energies (40 atoms, 3×3×3 k-mesh, bands at 4 k-points, spin-polarised): 1.7 min on 32 vCPUs (Intel Xeon).", "r²SCAN single point with independent-particle optics (40 atoms, 256 k-points, 340 bands, k·p interpolation between the k-points, spin-polarised): 1.8 min on 16 vCPUs (AMD EPYC).", "r²SCAN single point with independent-particle optics (40 atoms, 256 k-points, 1 k-point for the optics, 99 empty bands, spin-polarised): 50 s on 16 vCPUs (AMD EPYC).", "Together these used 98 vCPU-minutes."]}}